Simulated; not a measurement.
{"formula": "RbInI2", "space_group": "R-3m", "property": "orbital make-up of the electronic states", "method": {"name": "r²SCAN+rVV10, with Löwdin's projections of the states", "program": "our DFT code", "known_error": "In our tests on 61 crystals, our DFT code and VASP agreed within 0.05 eV on a centre and 1 point on a share nine times in ten, but another choice of orbitals often changes a share by 10 to 60% of itself, and typically moves a centre by 0.1 eV, or by 0.3 for an early metal's d and 0.7 for a metal's p."}, "notes": ["Our DFT code projects the states on free atoms' orbitals, made orthogonal by Löwdin's method, and our own script averages over energy, so counts and shares are approximate.", "A shell's centre is the mean energy of the middle 80% of its filled states, over all its element's atoms, and its marks are the means around their 10% and 90% points. Its count includes its share of the bonds, so a formally empty shell has one too.", "Energies are from the valence-band top, and states are counted down to −17 eV. A shell may have gaps between its marks, so its centre is a mean and needn't be a level. Weight in a distant band can pull a mark far out, and the centre too.", "The shares of the highest filled and the lowest empty state are means over any states that are degenerate with them. Those within 0.3 eV can differ, since a flatter band nearby can outweigh that state.", "The rest of the states lies in shells that aren't named, such as most elements' outer s, or in no orbital, as between the atoms. Most metals' empty p shells aren't projected on, so their neighbours' counts and shares take in part of that weight.", "These states are calculated without spin–orbit coupling, which would split I 5p, In 5p and Rb 4p.", "The remaining notes are on the crystal's structure and ground state.", "The gap of a halide in r²SCAN+rVV10 is typically 25 to 35% too narrow, by our tests."], "structure": {"cell": {"a": 5.028, "c": 24.685}, "sites": [["Rb", "3a", 0, 0, 0], ["In", "3b", 0, 0, 0.5], ["I", "6c", 0, 0, 0.2455]], "relaxed_in": "r²SCAN+rVV10", "starting_structure": "a calculated one from the Alexandria database"}, "values": {"filled_shells": {"Rb 4p": {"electrons_per_atom": 6.0, "centre_eV": -10.41, "lower_mark_eV": -10.5, "upper_mark_eV": -10.3}, "In 5s": {"electrons_per_atom": 2.0, "centre_eV": -2.43, "lower_mark_eV": -3.9, "upper_mark_eV": 0.0}, "In 5p": {"electrons_per_atom": 0.9, "centre_eV": null, "lower_mark_eV": null, "upper_mark_eV": -1.6}, "I 5p": {"electrons_per_atom": 5.5, "centre_eV": -1.63, "lower_mark_eV": -2.8, "upper_mark_eV": -0.6}}, "shares_within_0.3_eV_of_the_valence_band_top_percent": {"I 5p": 58, "In 5s": 38, "the rest": 3}, "shares_within_0.3_eV_of_the_conduction_band_bottom_percent": {"In 5p": 72, "I 5p": 3, "the rest": 25}, "shares_of_the_highest_filled_state_percent": {"I 5p": 61, "In 5s": 37, "the rest": 2}, "shares_of_the_lowest_empty_state_percent": {"In 5p": 67, "the rest": 33}}, "ground_state": {"method": "r²SCAN+rVV10", "program": "our DFT code", "energy_above_hull_meV_per_atom": 46, "magnetic_order": "none"}, "notes_on_the_results": {"notes": ["Part of In 5p lies far down, among the s bands, which pull its lower mark down to −11.8 eV, and can pull its centre too, which comes out at −3.18 eV, so neither is given as a value.", "The highest energy at which Rb 4p holds most of the states is −10.23 eV, and the next band begins 6.30 eV above that."]}, "run_times": {"this_property": ["Our DFT code, r²SCAN+rVV10 single point with density of states (4 atoms, 6×6×6 k-mesh, 13×13×13 k-mesh for the density of states): 23 s on 16 vCPUs (Intel Xeon)."]}}